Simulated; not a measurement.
{"formula": "Pr3Ag4Sn4", "space_group": "Immm", "property": "surface energy and work function", "of": {"face": "(0 0 1)", "terminations": ["Pr, with 2 Ag at 0.61 Å beneath it as cut", "PrSn2, with Pr at 2.04 Å beneath it as cut"]}, "method": {"name": "r²SCAN on a slab", "program": "our DFT code", "known_error": "In our r²SCAN tests, work functions were 0.2 eV too low on average and up to 0.7 (37 faces of 16 crystals), and five elements' mean surface energies within 21% of measurement; compounds' are untested."}, "notes": ["The surface stress is rough: in our test on one face of a metal, it went from 0.8 to 1.9 N/m with the mesh and the thickness.", "The cut breaks 14.4 Pr–Sn (3.37 to 3.42 Å), 5.8 Ag–Sn (2.78 Å) and 2.9 Pr–Pr (4.07 Å) bonds per nm², for the two new faces together.", "The slab's two sides differ, so its energy and stress are their means, and any pair of numbers is in the order of the terminations.", "The slab is bare and stoichiometric. A learned potential (PET-OMat) chose its cut and starting positions, from which r²SCAN relaxed it, with its middle held. A reconstruction may have been missed, and no other thickness was tried.", "The values leave out spin–orbit coupling.", "The remaining notes are on the crystal's structure and ground state.", "Pr is calculated as trivalent, with its 4f electrons held in the core, so their moment and levels are left out. Its PAW file is pslibrary's, regenerated with an added f projector that was set by agreement with VASP.", "The ground state's values with spin–orbit coupling are our DFT code's without it, plus the changes that VASP finds in r²SCAN, since our DFT code can't add it with our PAW files that hold 4f electrons in the core."], "values": {"mean_surface_energy_J_per_m2": 1.15, "work_function_eV": [2.78, 4.3], "mean_tensile_surface_stress_averaged_over_directions_N_per_m": 0.9, "outer_atoms_move_out_from_slab_middle_A": [{"Pr": -0.18}, {"Pr": -0.09, "Sn": 0.07}]}, "structure": {"cell": {"a": 4.696, "b": 7.403, "c": 15.606}, "sites": [["Pr", "2a", 0, 0, 0], ["Pr", "4j", 0.5, 0, 0.3696], ["Ag", "8l", 0, 0.3067, 0.3304], ["Sn", "4h", 0, 0.1935, 0.5], ["Sn", "4i", 0, 0, 0.2156]], "relaxed_in": "r²SCAN", "starting_structure": "a calculated one from the Materials Project", "slab": {"atoms": 22, "thickness_A": 15.6, "surface_cell": {"a": 4.7, "b": 7.4, "gamma": 90.0}}}, "ground_state": {"method": "r²SCAN", "program": "our DFT code", "energy_above_hull_meV_per_atom": 0, "magnetic_order_without_4f_moments": "none"}, "notes_on_the_results": {"notes": ["Another cut of this face gives 1.1 J/m², as the mean of its two sides."]}, "run_times": {"this_property": ["The learned potential PET-OMat, first guess at the structure, which DFT may not use (11 atoms): 9 s on 4 vCPUs (AMD EPYC).", "The learned potential PET-OMat, screening and relaxations of candidate slabs, 4 runs (at most 112 atoms): from 41 s (1 face) to 6.6 min (13 faces) on 16 vCPUs, summing to 9.7 min.", "Our DFT code, r²SCAN relaxation in a fixed cell, 4 runs (cell with vacuum): from 40 s (22 atoms, 40 k-points, 5 steps) to 76 s (44 atoms, 20 k-points, 5 steps) on 16 vCPUs (AMD EPYC), summing to 4.2 min.", "Our DFT code, r²SCAN single point, 8 runs: from 31 s (11 atoms, 840 k-points) to 2.4 min (44 atoms, 48 k-points, cell with vacuum) on 16 vCPUs (AMD EPYC), summing to 8.9 min.", "Together these used 6.1 vCPU-hours.", "These runs were for 4 cuts of its faces together."]}}